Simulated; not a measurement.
{"formula": "HfZr5In4", "space_group": "P4/mmm", "property": "orbital make-up of the electronic states", "method": {"name": "r²SCAN, with Löwdin's projections of the states", "program": "our DFT code", "known_error": "In our tests on 61 crystals, our DFT code and VASP agreed within 0.05 eV on a centre and 1 point on a share nine times in ten, but another choice of orbitals often changes a share by 10 to 60% of itself, and typically moves a centre by 0.1 eV, or by 0.3 for an early metal's d and 0.7 for a metal's p."}, "notes": ["Our DFT code projects the states on free atoms' orbitals, made orthogonal by Löwdin's method, and our own script averages over energy, so counts and shares are approximate.", "A shell's centre is the mean energy of the middle 80% of its filled states, over all its element's atoms, and its marks are the means around their 10% and 90% points. Its count includes its share of the bonds, so a formally empty shell has one too.", "Energies are from the Fermi level, and states are counted down to −17 eV. A shell may have gaps between its marks, so its centre is a mean and needn't be a level. Weight in a distant band can pull a mark far out, and the centre too.", "Densities of states are of both spins, and are converged to about 5%, except beside narrow peaks and in dips. Those at the Fermi level are averaged over about 0.1 eV, so beside a steep edge they take in its tail.", "The rest of the states lies in shells that aren't named, such as most elements' outer s, or in no orbital, as between the atoms. Most metals' empty p shells aren't projected on, so their neighbours' counts and shares take in part of that weight.", "These states are calculated without spin–orbit coupling, which would split Hf 5d and In 5p."], "values": {"filled_shells": {"Hf 5d": {"electrons_per_atom": 2.9, "centre_eV": -1.49, "lower_mark_eV": -2.9, "upper_mark_eV": -0.5}, "Zr 4d": {"electrons_per_atom": 3.1, "centre_eV": -1.52, "lower_mark_eV": -4.2, "upper_mark_eV": -0.3}, "In 5s": {"electrons_per_atom": 1.1, "centre_eV": -6.13, "lower_mark_eV": -8.2, "upper_mark_eV": -3.0}, "In 5p": {"electrons_per_atom": 2.3, "centre_eV": -2.75, "lower_mark_eV": -6.5, "upper_mark_eV": -0.8}}, "states_at_the_fermi_level_per_eV_per_atom": 0.7, "mean_states_per_eV_per_atom_in_ranges_from_the_fermi_level": {"−1.5 to 0 eV": 0.86, "−0.3 to 0 eV": 0.82, "0 to 0.3 eV": 0.63, "0 to 1.5 eV": 0.7}, "shares_at_the_fermi_level_percent": {"Zr 4d": 69, "In 5p": 13, "Hf 5d": 7, "In 5s": 1, "the rest": 9}, "states_at_the_fermi_level_per_eV_per_atom_of_its_element": {"Hf 5d": 0.51, "Zr 4d": 0.97, "In 5s": 0.023, "In 5p": 0.24}}, "structure": {"cell": {"a": 3.154, "c": 22.36}, "sites": [["Hf", "1a", 0, 0, 0], ["Zr", "1d", 0.5, 0.5, 0.5], ["Zr", "2h", 0.5, 0.5, 0.1009], ["Zr", "2h", 0.5, 0.5, 0.3027], ["In", "2g", 0, 0, 0.2037], ["In", "2g", 0, 0, 0.4012]], "relaxed_in": "r²SCAN", "starting_structure": "a calculated one from the Alexandria database"}, "ground_state": {"method": "r²SCAN", "program": "our DFT code", "energy_above_hull_meV_per_atom": 23, "magnetic_order": "none"}, "notes_on_the_results": {"notes": ["Within 1.5 eV of the Fermi level the density of states, per eV and atom and averaged over about 0.1 eV, is highest (0.97) at −0.90 eV. It stays above half of that from −2.98 to +0.42 eV, which reaches beyond those 1.5 eV. Within 1.5 eV of the Fermi level it is lowest (0.47) at +0.45 eV."]}, "run_times": {"this_property": ["Our DFT code, r²SCAN single point with density of states (10 atoms, 363 k-points, 1,323-point k-mesh for the density of states): 19 s on 16 vCPUs (AMD EPYC)."]}}